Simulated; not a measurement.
{"formula": "Ni2Pt", "space_group": "P1", "property": "relaxed structure and formation energy", "method": {"name": "r²SCAN", "program": "dft", "known_error": "On magnetic metals in our tests, it missed measured formation enthalpies by 0.08 eV per atom and volumes by 2% on average. Its competing phases and elements may have used any of our builds. Put on one zero, their energies agreed within 0.13 meV per atom in nine of ten, but about one magnetic run in fifty ended in another state."}, "notes": ["A learned potential took the relaxation's first steps, and DFT finished it. No distortion of lower symmetry was looked for, except any that an order of spins or orbitals brings, so the crystal may be unstable against one.", "The values with spin–orbit coupling rest on a further run, with no atom moved and the spins started along c. All the others leave it out.", "The hull is built from a list of measured and predicted phases of these elements, in the same method. Most of those were relaxed by a learned potential and then loosely by DFT, which in a few left the potential's cell as it was.", "In our tests the cohesive energies of 22 transition metals missed by 0.4 eV per atom on average, and a compound carries its elements' errors in proportion.", "The states at the Fermi level are averaged over about 0.1 eV.", "A label such as Ni1 counts that element's sites, in the structure's order.", "The formation energy is relative to ferromagnetic fcc Ni and fcc Pt.", "r²SCAN can give a metal moments that are too large, or that the real one lacks, and can choose the wrong order."], "structure": {"cell": {"a": 5.178, "b": 5.253, "c": 5.775, "alpha": 103.16, "beta": 103.08, "gamma": 89.91}, "sites": [["Ni", "1a", 0, 0, 0], ["Ni", "1a", -0.0001, 0.5013, 0.0004], ["Ni", "1a", 0.1588, 0.1714, 0.6738], ["Ni", "1a", 0.1599, 0.6666, 0.6735], ["Ni", "1a", 0.3396, 0.837, 0.347], ["Ni", "1a", 0.675, 0.1695, 0.6727], ["Ni", "1a", 0.6757, 0.6675, 0.6732], ["Ni", "1a", 0.8347, 0.3383, 0.3517], ["Pt", "1a", 0.3261, 0.337, 0.3475], ["Pt", "1a", 0.4987, 0.4984, 0.9925], ["Pt", "1a", 0.4984, 0.9982, 0.9915], ["Pt", "1a", 0.8476, 0.8385, 0.3515]], "relaxed_in": "r²SCAN", "before_relaxation": {"source": "a calculated one from the Alexandria database", "space_group": "P1", "cell": {"a": 5.244, "b": 5.314, "c": 5.776, "alpha": 103.26, "beta": 103.03, "gamma": 90.13}, "sites": [["Ni", "1a", 0, 0, 0], ["Ni", "1a", 0.0001, 0.4994, 0.0004], ["Ni", "1a", 0.1593, 0.1694, 0.6755], ["Ni", "1a", 0.1599, 0.6676, 0.6757], ["Ni", "1a", 0.3386, 0.8366, 0.3485], ["Ni", "1a", 0.6769, 0.1688, 0.6736], ["Ni", "1a", 0.6775, 0.6672, 0.6733], ["Ni", "1a", 0.8347, 0.3364, 0.3474], ["Pt", "1a", 0.3265, 0.3372, 0.3514], ["Pt", "1a", 0.4987, 0.4983, 0.9947], ["Pt", "1a", 0.4987, 0.9984, 0.9945], ["Pt", "1a", 0.8478, 0.837, 0.349]]}}, "values": {"formation_energy_eV_per_atom": -0.084, "energy_above_hull_meV_per_atom": 20, "cohesive_energy_eV_per_atom": 5.08, "band_gap_eV": 0.0, "states_at_fermi_level_per_eV_per_atom": 0.86, "unenhanced_sommerfeld_coefficient_mJ_per_K2_per_mol_of_atoms": 2.03, "density_g_per_cm3": 13.95, "volume_Å3_per_atom": 12.4, "magnetic_order": "ferromagnetic", "kind_of_order_is_decided_in_this_method": true, "net_moment_μB_per_formula_unit": 1.95, "formation_energy_with_spin_orbit_eV_per_atom": -0.079, "band_gap_with_spin_orbit_eV": 0.0, "states_at_fermi_level_with_spin_orbit_per_eV_per_atom": 0.91, "dimensions_of_bonding": 3, "is_polar": true, "nearest_neighbours_Å": {"Ni–Ni": 2.5, "Ni–Pt": 2.51}, "neighbours": {"Ni1, Ni2, Ni3, Ni4, Ni6 and Ni7": "8 Ni at 2.50 to 2.68 Å and 4 Pt at 2.51 to 2.64 Å [cuboctahedron]", "Ni5": "6 Pt at 2.55 to 2.68 Å and 6 Ni (2 at 2.58, 2 at 2.61 and 2 at 2.65 Å) [cuboctahedron]", "Ni8": "6 Ni at 2.52 to 2.68 Å and 6 Pt at 2.55 to 2.69 Å [cuboctahedron]", "Pt1 and Pt4": "10 Ni at 2.51 to 2.64 Å and 2 Pt at 2.71 to 2.72 Å [cuboctahedron]", "Pt2 and Pt3": "8 Ni at 2.55 to 2.69 Å and 4 Pt at 2.63 to 2.72 Å [cuboctahedron]"}, "lowest_mixture_of_other_formulas": [{"formula": "Ni3Pt", "space_group": "Pm-3m", "share_of_atoms": 0.667, "formation_energy_eV_per_atom": -0.09, "structure_is_from": "the Materials Project"}, {"formula": "NiPt", "space_group": "P4/mmm", "share_of_atoms": 0.333, "formation_energy_eV_per_atom": -0.132, "structure_is_from": "the Materials Project"}], "energy_above_that_mixture_meV_per_atom": 20}, "notes_on_the_results": {"notes": ["Another structure of this formula, one from Alexandria in space group Cmcm, lies 13 meV per atom below the crystal. That structure has a formation energy of −0.097 eV per atom and 12.3 Å³ per atom, and is listed with 6 atoms in its primitive cell. On its own mesh of k-points, that structure's gap is zero in r²SCAN."]}, "run_times": {"relaxation_and_ground_state": ["The learned potential PET-OMat, first guess at the structure, which DFT may not use (12 atoms): 7 s on 4 vCPUs (Intel Xeon).", "r²SCAN single point (12 atoms, 72 k-points, spin-polarised): 82 s on 4 vCPUs (Intel Xeon).", "r²SCAN single point, 15 runs (12 atoms): from 20 s (320 k-points, light settings) to 3.1 min (640 k-points, spin-polarised) on 16 vCPUs, summing to 16 min.", "r²SCAN relaxation, 4 runs (12 atoms): from 55 s (245 k-points, 5 steps) to 2.2 min (245 k-points, spin-polarised, 5 steps) on 16 vCPUs, summing to 6.0 min.", "r²SCAN single point with band energies, 3 runs (12 atoms, 640 k-points, spin-polarised): from 2.2 min (bands at 272 k-points) to 3.4 min (bands at 273 k-points) on 16 vCPUs, summing to 7.9 min.", "r²SCAN single point with density of states (12 atoms, 144 k-points, 1,152-point k-mesh for the density of states, spin-polarised): 60 s on 16 vCPUs (AMD EPYC).", "r²SCAN+SOC single point with density of states (12 atoms, 144 k-points, 1,152-point k-mesh for the density of states): 8.4 min on 16 vCPUs (Intel Xeon).", "Together these used 11 vCPU-hours."]}}